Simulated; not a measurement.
{"material": "amorphous Al₀.₆Si₀.₄O₁.₇ on Si", "family": "amorphous insulators on silicon, germanium and other cubic channels", "design": {"channel": "Si", "host": "Al", "guest": "Si", "share": 0.4, "nitrogen": 0}, "what": "one periodic stack of amorphous Al₀.₆Si₀.₄O₁.₇ and Si(001), with two interfaces", "formula": "Al30O101Si108", "method": "A stack is periodic, with two abrupt interfaces on Si(001), and has no native oxide, interlayer, hydrogen or fixed charge. The insulator has just enough extra anions to take the electrons of the faces' cut bonds. The insulator was melted and quenched between the faces by the learned potential PET-MAD, with every mass set to 25 u, under restraints that keep the channel whole, its back bonds free of anions, the anions apart and the film unpolarised. Then r²SCAN relaxed it for up to about eight steps at one k-point, with the channel's inner planes held, and lined up the two sides by the potentials at their atoms. The insulator's edges are medians over 6 cells of the glass alone, which PET-MAD quenched and r²SCAN relaxed. They are from PBE0 with 1/ε∞ of exact exchange, in one snapshot of PET-MAD's zero-point and 300 K vibrations. The channel's edges are HSE06's at r²SCAN's lattice, with the valence edge raised as spin–orbit coupling raises r²SCAN's. The code is our DFT code, but for the channel's lattice and spin–orbit shift and the glass's ε∞, which are VASP's.", "check_against_measurements": {"summary": "This method failed its check, against internal photoemission from one group on 12 channels and photoemission from seven groups on silicon. Between channels, a change in the insulator's conduction edge over the channel's valence edge was 0.68 eV off (root mean square), where 0.5 was allowed and predicting no change gives 0.70. A change of insulator was 0.69 eV off for electrons, against 0.64, and 0.87 for holes, against 0.92. Without silica, both were about twice as far off as predicting no change. Against internal photoemission, the conduction edges of insulators other than silica lay 0.5 eV too low on silicon, on average, and 0.5 eV too high on germanium. Barriers for holes were 0.7 eV too high on average, and Al₂O₃'s and HfO₂'s on silicon 0.9 to 2.3 eV too high. Nine of the alloy channels weren't compared, SiGe among them. The channel's gap, which the barrier for electrons subtracts, is unchecked, as are the density, the permittivity and the bonds.", "properties": {}}, "caveats": ["The potential feels no long-range field, and it sets where the ions near the interface end up, and so the interface's dipole. Melting eight pairs again in r²SCAN moved their mean barriers by up to 0.7 eV, and the standard errors leave that out.", "A stack has a gap if r²SCAN gives it over 0.3 eV at its one k-point. The others are averaged in, and the mean is unsound if they are the majority.", "By our own rule, a cell is partly crystallised if its cations' strongest Bragg peak is over half a perfect crystal's. Glassy ones have 0.15 to 0.4 of it, and some lie between.", "The hybrid's gaps of these glasses can miss those of real films by about 2 eV either way. Silica's is 9.9 eV against a measured 8.9 (Afanas'ev and Stesmans, 2000)."], "why_null": "On silicon, melts by this potential put the conduction edges of Al₂O₃, AlN and ZrO₂ 0.9 to 1.7 eV below those from internal photoemission, so such melts' barriers are left null where the cations are mostly Al or mostly Zr.", "against_photoemission": "This very pair wasn't compared. In the check's Al₂O₃ on Si, the insulator's conduction edge over the channel's valence edge is 1.37 eV below the median of 4 series of measurements (whose values span 0.6 eV), and the barrier for holes is 1.87 eV above the median of 6 series of measurements (whose values span 1.0 eV). This design may miss by another amount.", "this_stack": {"electron_barrier_ev": null, "hole_barrier_ev": null, "r2scan_gap_at_one_k_point_ev": 0.72}, "mean_of_all_stacks": {"electron_barrier_ev": null, "hole_barrier_ev": null, "percent_with_a_gap": 90.0}, "partly_crystallised": false, "strongest_bragg_peak_of_the_cations": 0.183, "mean_atom_of_the_channel_faces": {"bonds_to_insulator_anions": 1.938, "bonds_to_insulator_cations": 0.0, "bonds_along_the_face": 0.0, "share_with_under_four_bonds": 0.062}, "largest_force_left_ev_angstrom": 0.084, "quench_ps": 13.8, "structure_from_learned_potential": {"lattice_angstrom": [[10.88, 0.0, 0.0], [0.0, 10.88, 0.0], [0.0, 0.0, 33.525]], "sites_fractional": [["Si", 0.0128, 0.0275, 0.4099], ["Si", 0.221, 0.23, 0.404], ["Si", 0.0134, 0.5375, 0.4053], ["Si", 0.2295, 0.7363, 0.413], ["Si", 0.5244, 0.0263, 0.4033], ["Si", 0.7225, 0.2386, 0.4018], ["Si", 0.5343, 0.5142, 0.4058], ["Si", 0.7399, 0.7335, 0.4082], ["Si", 0.1148, 0.3782, 0.367], ["Si", 0.3709, 0.1255, 0.3651], ["Si", 0.1242, 0.8786, 0.3701], ["Si", 0.3781, 0.6306, 0.3714], ["Si", 0.6211, 0.3758, 0.3602], ["Si", 0.8735, 0.1276, 0.3664], ["Si", 0.6267, 0.8737, 0.3665], ["Si", 0.8766, 0.6369, 0.3632], ["Si", 0.996, 0.2522, 0.3249], ["Si", 0.2492, 0.9964, 0.3257], ["Si", 0.0054, 0.7588, 0.3247], ["Si", 0.2528, 0.5011, 0.3278], ["Si", 0.4931, 0.2487, 0.3232], ["Si", 0.7535, 0.9975, 0.3254], ["Si", 0.4981, 0.7505, 0.3262], ["Si", 0.7539, 0.5027, 0.3238], ["Si", 0.125, 0.125, 0.284], ["Si", 0.375, 0.375, 0.284], ["Si", 0.125, 0.625, 0.284], ["Si", 0.375, 0.875, 0.284], ["Si", 0.625, 0.125, 0.284], ["Si", 0.875, 0.375, 0.284], ["Si", 0.625, 0.625, 0.284], ["Si", 0.875, 0.875, 0.284], ["Si", 0.0, 0.0, 0.2434], ["Si", 0.25, 0.25, 0.2434], ["Si", 0.0, 0.5, 0.2434], ["Si", 0.25, 0.75, 0.2434], ["Si", 0.5, 0.0, 0.2434], ["Si", 0.75, 0.25, 0.2434], ["Si", 0.5, 0.5, 0.2434], ["Si", 0.75, 0.75, 0.2434], ["Si", 0.125, 0.375, 0.2028], ["Si", 0.375, 0.125, 0.2028], ["Si", 0.125, 0.875, 0.2028], ["Si", 0.375, 0.625, 0.2028], ["Si", 0.625, 0.375, 0.2028], ["Si", 0.875, 0.125, 0.2028], ["Si", 0.625, 0.875, 0.2028], ["Si", 0.875, 0.625, 0.2028], ["Si", 0.0, 0.25, 0.1623], ["Si", 0.25, 0.0, 0.1623], ["Si", 0.0, 0.75, 0.1623], ["Si", 0.25, 0.5, 0.1623], ["Si", 0.5, 0.25, 0.1623], ["Si", 0.75, 0.0, 0.1623], ["Si", 0.5, 0.75, 0.1623], ["Si", 0.75, 0.5, 0.1623], ["Si", 0.125, 0.125, 0.1217], ["Si", 0.375, 0.375, 0.1217], ["Si", 0.125, 0.625, 0.1217], ["Si", 0.375, 0.875, 0.1217], ["Si", 0.625, 0.125, 0.1217], ["Si", 0.875, 0.375, 0.1217], ["Si", 0.625, 0.625, 0.1217], ["Si", 0.875, 0.875, 0.1217], ["Si", 0.0053, 0.9961, 0.0792], ["Si", 0.2501, 0.249, 0.0808], ["Si", 0.9928, 0.5044, 0.0827], ["Si", 0.2495, 0.7523, 0.081], ["Si", 0.4994, 0.002, 0.0827], ["Si", 0.7501, 0.2518, 0.0806], ["Si", 0.5023, 0.4994, 0.0797], ["Si", 0.7547, 0.7463, 0.08], ["Si", 0.1151, 0.3767, 0.0447], ["Si", 0.3801, 0.1256, 0.0409], ["Si", 0.1314, 0.8743, 0.0367], ["Si", 0.3769, 0.6295, 0.0407], ["Si", 0.6312, 0.3784, 0.0381], ["Si", 0.8868, 0.1313, 0.0398], ["Si", 0.6228, 0.8721, 0.043], ["Si", 0.8817, 0.6274, 0.0374], ["Si", 0.9852, 0.2784, 0.9976], ["Si", 0.2809, 0.9841, 0.9987], ["Si", 0.0289, 0.728, 0.9951], ["Si", 0.2241, 0.5179, 0.008], ["Si", 0.5256, 0.2289, 0.0009], ["Si", 0.7244, 0.0296, 0.0117], ["Si", 0.4816, 0.7745, 0.0004], ["Si", 0.7768, 0.4828, 0.9974], ["O", 0.7206, 0.5413, 0.5805], ["O", 0.236, 0.0545, 0.9596], ["O", 0.6301, 0.1217, 0.9896], ["O", 0.9686, 0.468, 0.764], ["O", 0.0577, 0.4466, 0.624], ["Si", 0.5851, 0.5878, 0.9422], ["Si", 0.2301, 0.9794, 0.801], ["O", 0.2151, 0.4467, 0.7747], ["O", 0.6375, 0.9182, 0.6466], ["Al", 0.1115, 0.2982, 0.6191], ["O", 0.9256, 0.5254, 0.4484], ["O", 0.2964, 0.2871, 0.9155], ["O", 0.6034, 0.0296, 0.573], ["Si", 0.9688, 0.7503, 0.905], ["O", 0.0406, 0.2228, 0.955], ["O", 0.8642, 0.3587, 0.552], ["Al", 0.416, 0.5972, 0.875], ["O", 0.2416, 0.6122, 0.6493], ["Si", 0.0697, 0.1613, 0.7112], ["O", 0.9823, 0.2149, 0.6776], ["O", 0.9435, 0.9754, 0.4494], ["O", 0.7813, 0.9184, 0.7119], ["O", 0.2704, 0.2825, 0.8284], ["O", 0.7223, 0.4891, 0.5027], ["O", 0.1319, 0.6187, 0.9872], ["O", 0.7061, 0.0433, 0.8415], ["O", 0.4907, 0.4933, 0.9637], ["Si", 0.6794, 0.001, 0.688], ["Si", 0.9788, 0.0638, 0.5733], ["Al", 0.6421, 0.3857, 0.7737], ["Si", 0.2688, 0.7494, 0.6774], ["O", 0.2934, 0.5131, 0.4955], ["Al", 0.0011, 0.2906, 0.5374], ["O", 0.6204, 0.3455, 0.725], ["O", 0.0902, 0.2636, 0.7457], ["Al", 0.1185, 0.2131, 0.8361], ["Al", 0.9695, 0.4667, 0.8802], ["O", 0.0945, 0.7992, 0.8854], ["O", 0.7424, 0.7898, 0.5835], ["O", 0.1193, 0.1298, 0.4211], ["O", 0.7927, 0.1141, 0.7723], ["O", 0.9753, 0.7833, 0.9544], ["O", 0.3945, 0.2027, 0.7118], ["O", 0.7711, 0.3285, 0.4367], ["O", 0.6695, 0.5931, 0.423], ["Al", 0.465, 0.3497, 0.7205], ["O", 0.5641, 0.5944, 0.8952], ["O", 0.5575, 0.0095, 0.7129], ["O", 0.108, 0.4003, 0.8664], ["Si", 0.652, 0.6702, 0.588], ["O", 0.1236, 0.6274, 0.4231], ["O", 0.4045, 0.7992, 0.6775], ["O", 0.4726, 0.9505, 0.44], ["Si", 0.798, 0.4865, 0.5437], ["O", 0.0623, 0.9442, 0.581], ["O", 0.1273, 0.4622, 0.7036], ["O", 0.49, 0.8982, 0.5159], ["Si", 0.8461, 0.9036, 0.4789], ["O", 0.399, 0.0753, 0.6453], ["Al", 0.2234, 0.8246, 0.857], ["O", 0.47, 0.2724, 0.959], ["O", 0.2176, 0.5429, 0.5648], ["O", 0.851, 0.8143, 0.885], ["Al", 0.1312, 0.5745, 0.6088], ["Al", 0.2187, 0.4026, 0.5344], ["O", 0.7348, 0.9874, 0.4942], ["O", 0.9241, 0.9413, 0.8149], ["Al", 0.8351, 0.3091, 0.8406], ["O", 0.9571, 0.2203, 0.8217], ["Al", 0.454, 0.0728, 0.7461], ["Si", 0.9291, 0.9233, 0.7109], ["O", 0.6245, 0.1328, 0.4165], ["O", 0.8719, 0.0593, 0.9005], ["Si", 0.3095, 0.1612, 0.6714], ["Al", 0.0104, 0.5464, 0.494], ["Al", 0.4497, 0.0407, 0.5977], ["O", 0.2953, 0.0532, 0.4916], ["O", 0.9631, 0.6011, 0.905], ["O", 0.3244, 0.9998, 0.765], ["O", 0.5591, 0.722, 0.9632], ["O", 0.042, 0.7155, 0.597], ["Al", 0.9551, 0.1851, 0.9078], ["Al", 0.0575, 0.861, 0.6254], ["Si", 0.6789, 0.1242, 0.8026], ["Al", 0.9966, 0.8123, 0.7903], ["O", 0.9877, 0.819, 0.7373], ["O", 0.3751, 0.4586, 0.6974], ["Al", 0.9448, 0.0845, 0.7887], ["Si", 0.0942, 0.413, 0.7477], ["O", 0.0951, 0.6775, 0.5088], ["Si", 0.373, 0.1502, 0.5183], ["Al", 0.5159, 0.8074, 0.643], ["O", 0.4449, 0.8693, 0.5965], ["Al", 0.3703, 0.394, 0.4706], ["O", 0.2891, 0.3105, 0.4367], ["O", 0.073, 0.4021, 0.5044], ["O", 0.879, 0.3772, 0.9847], ["O", 0.5009, 0.4497, 0.4476], ["O", 0.156, 0.8414, 0.8027], ["Al", 0.3647, 0.9173, 0.4762], ["Si", 0.3837, 0.3946, 0.9459], ["Al", 0.2458, 0.6409, 0.5223], ["O", 0.1407, 0.2995, 0.5661], ["Si", 0.3289, 0.3959, 0.8009], ["O", 0.5855, 0.6718, 0.6305], ["Si", 0.8717, 0.543, 0.7928], ["O", 0.2487, 0.6676, 0.7175], ["O", 0.909, 0.5892, 0.5346], ["O", 0.9599, 0.9475, 0.6622], ["O", 0.5424, 0.6881, 0.5542], ["Al", 0.9841, 0.7365, 0.5457], ["O", 0.2808, 0.9734, 0.8461], ["O", 0.3829, 0.8788, 0.9863], ["O", 0.3359, 0.299, 0.5139], ["O", 0.9228, 0.6765, 0.8016], ["O", 0.1729, 0.8406, 0.6589], ["O", 0.4534, 0.3792, 0.7751], ["O", 0.9756, 0.1324, 0.5316], ["O", 0.7498, 0.1122, 0.6664], ["O", 0.516, 0.1504, 0.5044], ["Si", 0.2523, 0.5344, 0.6939], ["Al", 0.7599, 0.4769, 0.4539], ["Si", 0.4504, 0.8032, 0.5517], ["O", 0.3584, 0.1145, 0.5645], ["O", 0.315, 0.7725, 0.5372], ["O", 0.9883, 0.0508, 0.7339], ["O", 0.275, 0.4094, 0.9794], ["O", 0.105, 0.1585, 0.8861], ["O", 0.3643, 0.4821, 0.8387], ["Al", 0.6019, 0.0254, 0.5185], ["O", 0.1212, 0.0867, 0.8004], ["O", 0.2803, 0.7933, 0.4546], ["Al", 0.1924, 0.1735, 0.9298], ["O", 0.543, 0.1259, 0.785], ["O", 0.9137, 0.8476, 0.5173], ["Al", 0.8974, 0.1138, 0.6463], ["O", 0.8839, 0.3233, 0.892], ["O", 0.6941, 0.2837, 0.815], ["Al", 0.8322, 0.9583, 0.8621], ["O", 0.7322, 0.5167, 0.7796], ["O", 0.2469, 0.2695, 0.6461], ["O", 0.8777, 0.4663, 0.8357], ["O", 0.0092, 0.1663, 0.6089], ["Al", 0.264, 0.392, 0.875], ["O", 0.7927, 0.7901, 0.4496], ["O", 0.3396, 0.4948, 0.9097], ["O", 0.8463, 0.0312, 0.5964], ["O", 0.1927, 0.0954, 0.6944], ["O", 0.3411, 0.7261, 0.8644], ["Al", 0.7147, 0.9412, 0.5987], ["O", 0.7221, 0.5437, 0.9568]]}, "structure_after_r2scan": {"lattice_angstrom": [[10.88, 0.0, 0.0], [0.0, 10.88, 0.0], [0.0, 0.0, 33.525]], "sites_fractional": [["Si", 0.014, 0.0255, 0.4085], ["Si", 0.2211, 0.2287, 0.4034], ["Si", 0.0154, 0.5381, 0.4046], ["Si", 0.2314, 0.7367, 0.4116], ["Si", 0.5263, 0.0267, 0.4022], ["Si", 0.7239, 0.2389, 0.4002], ["Si", 0.5346, 0.513, 0.4049], ["Si", 0.74, 0.731, 0.4058], ["Si", 0.1154, 0.3779, 0.367], ["Si", 0.3709, 0.1251, 0.3648], ["Si", 0.1248, 0.8778, 0.3693], ["Si", 0.3795, 0.6305, 0.3709], ["Si", 0.6205, 0.3754, 0.3593], ["Si", 0.8747, 0.127, 0.3659], ["Si", 0.6264, 0.8731, 0.3656], ["Si", 0.8778, 0.6351, 0.3622], ["Si", 0.997, 0.2522, 0.3245], ["Si", 0.2494, 0.9967, 0.3251], ["Si", 0.006, 0.7585, 0.324], ["Si", 0.2527, 0.5009, 0.3275], ["Si", 0.4927, 0.2479, 0.3227], ["Si", 0.7538, 0.9976, 0.3249], ["Si", 0.4984, 0.7502, 0.3255], ["Si", 0.7532, 0.5019, 0.3232], ["Si", 0.125, 0.125, 0.284], ["Si", 0.375, 0.375, 0.284], ["Si", 0.125, 0.625, 0.284], ["Si", 0.375, 0.875, 0.284], ["Si", 0.625, 0.125, 0.284], ["Si", 0.875, 0.375, 0.284], ["Si", 0.625, 0.625, 0.284], ["Si", 0.875, 0.875, 0.284], ["Si", 0.0, 0.0, 0.2434], ["Si", 0.25, 0.25, 0.2434], ["Si", 0.0, 0.5, 0.2434], ["Si", 0.25, 0.75, 0.2434], ["Si", 0.5, 0.0, 0.2434], ["Si", 0.75, 0.25, 0.2434], ["Si", 0.5, 0.5, 0.2434], ["Si", 0.75, 0.75, 0.2434], ["Si", 0.125, 0.375, 0.2028], ["Si", 0.375, 0.125, 0.2028], ["Si", 0.125, 0.875, 0.2028], ["Si", 0.375, 0.625, 0.2028], ["Si", 0.625, 0.375, 0.2028], ["Si", 0.875, 0.125, 0.2028], ["Si", 0.625, 0.875, 0.2028], ["Si", 0.875, 0.625, 0.2028], ["Si", 0.0, 0.25, 0.1623], ["Si", 0.25, 0.0, 0.1623], ["Si", 0.0, 0.75, 0.1623], ["Si", 0.25, 0.5, 0.1623], ["Si", 0.5, 0.25, 0.1623], ["Si", 0.75, 0.0, 0.1623], ["Si", 0.5, 0.75, 0.1623], ["Si", 0.75, 0.5, 0.1623], ["Si", 0.125, 0.125, 0.1217], ["Si", 0.375, 0.375, 0.1217], ["Si", 0.125, 0.625, 0.1217], ["Si", 0.375, 0.875, 0.1217], ["Si", 0.625, 0.125, 0.1217], ["Si", 0.875, 0.375, 0.1217], ["Si", 0.625, 0.625, 0.1217], ["Si", 0.875, 0.875, 0.1217], ["Si", 0.0053, 0.9954, 0.0794], ["Si", 0.25, 0.2484, 0.0809], ["Si", 0.9925, 0.5034, 0.0826], ["Si", 0.2495, 0.7513, 0.0809], ["Si", 0.499, 0.0023, 0.0825], ["Si", 0.7493, 0.2515, 0.0807], ["Si", 0.5021, 0.499, 0.0799], ["Si", 0.7544, 0.7458, 0.0803], ["Si", 0.1136, 0.3734, 0.0448], ["Si", 0.3774, 0.1235, 0.0406], ["Si", 0.1285, 0.8717, 0.0366], ["Si", 0.375, 0.626, 0.0405], ["Si", 0.6288, 0.3758, 0.0381], ["Si", 0.886, 0.1296, 0.0399], ["Si", 0.6197, 0.8674, 0.0428], ["Si", 0.879, 0.6252, 0.0373], ["Si", 0.9825, 0.277, 0.9978], ["Si", 0.2788, 0.9796, 0.9992], ["Si", 0.0273, 0.723, 0.9954], ["Si", 0.2213, 0.5146, 0.0079], ["Si", 0.5233, 0.2261, 0.001], ["Si", 0.7185, 0.0304, 0.0139], ["Si", 0.4779, 0.7711, 0.0001], ["Si", 0.775, 0.4795, 0.9978], ["O", 0.7232, 0.5323, 0.5794], ["O", 0.2317, 0.0487, 0.96], ["O", 0.629, 0.1201, 0.9894], ["O", 0.9738, 0.4532, 0.7639], ["O", 0.0626, 0.4269, 0.6234], ["Si", 0.582, 0.5833, 0.9425], ["Si", 0.2335, 0.9684, 0.801], ["O", 0.2205, 0.4334, 0.7741], ["O", 0.6433, 0.9096, 0.6453], ["Al", 0.1195, 0.2805, 0.6175], ["O", 0.9298, 0.5244, 0.4479], ["O", 0.2939, 0.2805, 0.9157], ["O", 0.6081, 0.0204, 0.5714], ["Si", 0.9688, 0.7409, 0.9051], ["O", 0.0381, 0.2182, 0.9552], ["O", 0.8662, 0.3505, 0.5506], ["Al", 0.416, 0.5881, 0.8745], ["O", 0.2454, 0.5967, 0.6484], ["Si", 0.0755, 0.148, 0.7101], ["O", 0.9899, 0.2024, 0.6762], ["O", 0.9448, 0.972, 0.4479], ["O", 0.7863, 0.9024, 0.711], ["O", 0.2723, 0.2707, 0.8286], ["O", 0.7263, 0.4842, 0.5015], ["O", 0.1307, 0.6151, 0.9863], ["O", 0.7079, 0.0272, 0.8399], ["O", 0.4865, 0.49, 0.9638], ["Si", 0.6855, 0.988, 0.6875], ["Si", 0.981, 0.0491, 0.5723], ["Al", 0.6469, 0.3714, 0.7728], ["Si", 0.2732, 0.7353, 0.6754], ["O", 0.2923, 0.5074, 0.4946], ["Al", 0.0021, 0.281, 0.5359], ["O", 0.6237, 0.3316, 0.7244], ["O", 0.097, 0.2504, 0.7445], ["Al", 0.1204, 0.2012, 0.8364], ["Al", 0.9707, 0.4566, 0.8801], ["O", 0.0938, 0.7921, 0.8854], ["O", 0.7532, 0.7817, 0.583], ["O", 0.1199, 0.1277, 0.4204], ["O", 0.7972, 0.1015, 0.7712], ["O", 0.9727, 0.7753, 0.9542], ["O", 0.3994, 0.1881, 0.7111], ["O", 0.7738, 0.3287, 0.4349], ["O", 0.6701, 0.5915, 0.4215], ["Al", 0.4684, 0.3357, 0.7205], ["O", 0.5632, 0.5865, 0.8952], ["O", 0.5627, 0.9943, 0.7123], ["O", 0.1088, 0.391, 0.8654], ["Si", 0.6593, 0.6637, 0.5864], ["O", 0.1257, 0.6283, 0.4219], ["O", 0.4083, 0.7866, 0.6756], ["O", 0.4763, 0.9529, 0.4395], ["Si", 0.8018, 0.4799, 0.5425], ["O", 0.0503, 0.9175, 0.5778], ["O", 0.1304, 0.4515, 0.7034], ["O", 0.4881, 0.8938, 0.5145], ["Si", 0.8477, 0.8974, 0.4768], ["O", 0.4053, 0.062, 0.6442], ["Al", 0.2229, 0.8153, 0.8571], ["O", 0.4672, 0.2687, 0.959], ["O", 0.2194, 0.5296, 0.5648], ["O", 0.8507, 0.8023, 0.8842], ["Al", 0.1315, 0.5577, 0.6086], ["Al", 0.2194, 0.3931, 0.5333], ["O", 0.7363, 0.9812, 0.4921], ["O", 0.9271, 0.9289, 0.814], ["Al", 0.8387, 0.2976, 0.8402], ["O", 0.9598, 0.2084, 0.821], ["Al", 0.4585, 0.0585, 0.7453], ["Si", 0.9341, 0.91, 0.7103], ["O", 0.6253, 0.1341, 0.4152], ["O", 0.8722, 0.0494, 0.899], ["Si", 0.3154, 0.1471, 0.6706], ["Al", 0.0134, 0.5423, 0.4943], ["Al", 0.4552, 0.032, 0.5963], ["O", 0.2962, 0.0523, 0.4911], ["O", 0.965, 0.5915, 0.9046], ["O", 0.3287, 0.9875, 0.7651], ["O", 0.5539, 0.7183, 0.9624], ["O", 0.0428, 0.6972, 0.5976], ["Al", 0.9547, 0.1747, 0.9081], ["Al", 0.0572, 0.8423, 0.6247], ["Si", 0.6834, 0.111, 0.8016], ["Al", 0.0003, 0.7999, 0.7897], ["O", 0.9945, 0.8064, 0.7365], ["O", 0.3784, 0.4442, 0.6972], ["Al", 0.9487, 0.0725, 0.7882], ["Si", 0.0995, 0.3995, 0.7472], ["O", 0.0987, 0.6722, 0.5098], ["Si", 0.3768, 0.1466, 0.5178], ["Al", 0.5206, 0.7998, 0.6417], ["O", 0.4519, 0.8618, 0.5951], ["Al", 0.3721, 0.3906, 0.47], ["O", 0.2903, 0.3053, 0.4368], ["O", 0.0733, 0.3956, 0.5038], ["O", 0.8777, 0.3757, 0.9837], ["O", 0.5014, 0.4484, 0.4467], ["O", 0.1589, 0.8307, 0.8025], ["Al", 0.3659, 0.9182, 0.4743], ["Si", 0.3807, 0.3899, 0.9461], ["Al", 0.2475, 0.6311, 0.5235], ["O", 0.1427, 0.2859, 0.5642], ["Si", 0.3329, 0.3827, 0.801], ["O", 0.5892, 0.6651, 0.6282], ["Si", 0.8761, 0.5295, 0.7921], ["O", 0.2545, 0.6559, 0.7162], ["O", 0.9118, 0.5838, 0.5344], ["O", 0.9647, 0.9325, 0.6614], ["O", 0.5545, 0.6862, 0.5513], ["Al", 0.987, 0.7355, 0.546], ["O", 0.2825, 0.9632, 0.8462], ["O", 0.38, 0.8751, 0.9856], ["O", 0.3407, 0.2952, 0.5136], ["O", 0.9271, 0.6633, 0.8003], ["O", 0.1781, 0.8266, 0.6563], ["O", 0.4574, 0.365, 0.7752], ["O", 0.9767, 0.1218, 0.5314], ["O", 0.7588, 0.0997, 0.6675], ["O", 0.519, 0.1452, 0.5035], ["Si", 0.2565, 0.5214, 0.6935], ["Al", 0.7638, 0.476, 0.4526], ["Si", 0.4559, 0.7959, 0.5502], ["O", 0.3641, 0.1092, 0.5639], ["O", 0.32, 0.7591, 0.539], ["O", 0.9923, 0.0386, 0.7328], ["O", 0.2704, 0.4066, 0.9787], ["O", 0.1048, 0.1494, 0.8865], ["O", 0.3669, 0.4708, 0.8384], ["Al", 0.604, 0.0189, 0.5165], ["O", 0.1245, 0.0756, 0.8001], ["O", 0.2814, 0.7958, 0.4529], ["Al", 0.1899, 0.168, 0.9305], ["O", 0.548, 0.114, 0.7836], ["O", 0.9138, 0.8373, 0.5144], ["Al", 0.9045, 0.1, 0.6458], ["O", 0.8849, 0.3128, 0.8915], ["O", 0.6991, 0.27, 0.8142], ["Al", 0.8341, 0.9458, 0.8614], ["O", 0.7375, 0.502, 0.7781], ["O", 0.2544, 0.2552, 0.645], ["O", 0.8806, 0.4546, 0.8351], ["O", 0.0264, 0.1408, 0.6089], ["Al", 0.2644, 0.3831, 0.8748], ["O", 0.7936, 0.7862, 0.4472], ["O", 0.3386, 0.4876, 0.909], ["O", 0.848, 0.0266, 0.5963], ["O", 0.1982, 0.0811, 0.6934], ["O", 0.3386, 0.7144, 0.863], ["Al", 0.719, 0.9326, 0.5974], ["O", 0.7188, 0.5402, 0.9573]]}, "definitions": "The barrier for holes is the channel's valence edge less the insulator's, and that for electrons is the insulator's conduction edge less the channel's. By our own rule, the glass's valence edge passes over one filled level for every 20 anions, which in oxides usually puts it 0.2 to 0.7 eV under the highest, and with nitrogen can put it further. Its conduction edge passes over up to as many empty levels that are spread over fewer than ten atoms.", "run_times": ["r²SCAN and HSE06 on the channel's crystal in our DFT code (8 atoms): 26 s on 16 vCPUs (Intel Xeon).", "melt, quench and vibrations of the glass with PET-MAD, 6 runs (116 atoms): 2,317 to 2,415 s each on 4 vCPUs (AMD EPYC).", "r²SCAN relaxation of the glass in our DFT code, 6 runs (116 atoms): 118 to 211 s each on 16 vCPUs (AMD EPYC, Intel Xeon).", "levels of the glass in our DFT code, once with HSE06 and twice with dielectric-dependent PBE0, 6 runs (116 atoms): 167 to 314 s each on 16 vCPUs (AMD EPYC, Intel Xeon).", "melt and quench of the insulator on the channel with PET-MAD, 10 runs (239 atoms): 591 to 939 s each on 16 vCPUs (Intel Xeon).", "r²SCAN relaxation of the stack in our DFT code, 10 runs (239 atoms): 81 to 166 s each on 16 vCPUs (AMD EPYC)."]}